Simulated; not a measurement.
{"material": "Ag(001) on VN(001) (rock salt structure)", "family": "metal films on conducting carbides and nitrides", "design": {"metal": "Ag(001)", "substrate": "VN(001)"}, "interface": "Ag(001) on VN(001) (rock salt structure)", "metal_structure": "fcc", "model": "A clean film on a clean face, at 0 K. It is strained to a common cell with at least six of its atoms to a layer, and never to a smaller one or a multiple of that, even where the two lattices match, so it usually meets the face at many different sites. The work of adhesion is the work to part them, or twice the metal's surface energy if that is less. The contact angle follows from it by the Young–Dupré equation.", "method": "r²SCAN+rVV10 with PAW at 450 eV, in the DFT code. The learned potential PET-MAD searched for the face's reconstruction and the film's placing, and DFT relaxed the lowest that it found, with the ceramic's lower half held and the film's outer layers rigid. There is no dipole correction. Each material's crystal and surface energy, and an insulator's band edges, were calculated once beforehand, and aren't among this design's timed runs.", "check_against_measurements": {"summary": "The work of adhesion was compared with published wetting, mostly read at second hand (Samsonov 1980, Xiao 1996, Nicholas 1998, Frage 2002, and others). Nearly all is of liquid drops, whose works were divided by 0.78, the median ratio of the liquids' measured tensions to the calculated surface energies. Only six pairs on these crystals were scored, too few for a verdict. Changes between Ag, Cu, Co and Ni on TiN were 0.89 J/m² off, against 1.68 for predicting none. The one change of substrate was 2.7 J/m² off, against a single doubtful angle for Co on ZrN, so the least change is supported only for a change of metal. On TiN and TiC, Ag, Cu, Co and Sn came out 0.5 to 1.2 J/m² too high. Pairs that reacted in the laboratory or were disputed were left out, though some are allowed here, such as Co on TiC. The angle was not scored, and the height is unchecked. Those six are all on the rock salt structure. Two that were found later, Cu on Mo₂C and Ag on Ti₂SnC, were missed by 0.1 and 0.2 J/m². The second was calculated to wet fully, so its value is just twice silver's surface energy. The other structures are unchecked, as are films of Sb, Bi and compounds.", "properties": {"work of adhesion": {"bar": "missed, with an error in a change of 1.30 J/m² where at most 0.45 was allowed, on 4 independent changes where 8 were needed", "least_change_taken_as_resolved": "1.5 J/m²"}}}, "work_of_adhesion_J_per_m2": 1.34, "work_to_part_J_per_m2": 1.34, "work_to_part_before_sides_relax_J_per_m2": 1.41, "work_to_part_by_PET_MAD_J_per_m2": 0.9, "given_back_as_sides_relax_J_per_m2": {"film": 0.01, "ceramic": 0.06}, "contact_angle_degrees": 88, "metal_surface_energy_J_per_m2": 1.29, "ceramic_surface_energy_mean_of_both_faces_J_per_m2": 1.33, "first_layer_above_highest_ceramic_atom_angstrom": 2.4, "first_layer_to_nearest_ceramic_atom": {"Ag–V": {"least_angstrom": 2.82, "mean_angstrom": 2.94, "film_atoms": 11, "film_atoms_near_the_least": 10, "near_means_within_angstrom": 0.35}, "Ag–N": {"least_angstrom": 2.4, "mean_angstrom": 2.72, "film_atoms": 11, "film_atoms_near_the_least": 5, "near_means_within_angstrom": 0.35}}, "in_the_top_angstrom_of_a_cell_of_the_bare_face": "1 N and 1 V", "area_angstrom2": 92.1, "film_principal_strains": [0.0509, -0.0404], "angle_as_laid_between_film_shortest_in_plane_bond_and_face_shortest_repeat_degrees": 37.9, "k_mesh": [4, 2, 1], "structure_relaxed_by_PET_MAD": {"cell_angstrom": [[2.894, 5.788, 0.0], [-11.576, 8.682, 0.0], [0.0, 0.0, 26.19]], "elements": ["V", "V", "V", "V", "V", "V", "V", "V", "V", "V", "V", "N", "N", "N", "N", "N", "N", "N", "N", "N", "N", "N", "V", "V", "V", "V", "V", "V", "V", "V", "V", "V", "V", "N", "N", "N", "N", "N", "N", "N", "N", "N", "N", "N", "V", "V", "V", "V", "V", "V", "V", "V", "V", "V", "V", "N", "N", "N", "N", "N", "N", "N", "N", "N", "N", "N", "V", "V", "V", "V", "V", "V", "V", "V", "V", "V", "V", "N", "N", "N", "N", "N", "N", "N", "N", "N", "N", "N", "Ag", "Ag", "Ag", "Ag", "Ag", "Ag", "Ag", "Ag", "Ag", "Ag", "Ag", "Ag", "Ag", "Ag", "Ag", "Ag", "Ag", "Ag", "Ag", "Ag", "Ag", "Ag", "Ag", "Ag", "Ag", "Ag", "Ag", "Ag", "Ag", "Ag", "Ag", "Ag", "Ag", "Ag", "Ag", "Ag", "Ag", "Ag", "Ag", "Ag", "Ag", "Ag", "Ag", "Ag"], "positions_angstrom": [[-7.221, 10.127, 5.735], [-7.221, 13.021, 5.735], [-4.327, 7.233, 5.735], [-4.327, 10.127, 5.735], [-7.221, 7.233, 5.735], [-1.433, 4.339, 5.735], [-1.433, 7.233, 5.735], [-4.327, 4.339, 5.735], [-10.115, 10.127, 5.735], [1.461, 4.339, 5.735], [-1.433, 1.445, 5.735], [-8.671, 11.575, 5.5], [-11.565, 8.681, 5.5], [-5.777, 8.681, 5.5], [-5.777, 11.575, 5.5], [-8.671, 8.681, 5.5], [-2.883, 5.787, 5.5], [-2.883, 8.681, 5.5], [-5.777, 5.787, 5.5], [0.011, 2.893, 5.5], [0.011, 5.787, 5.5], [-2.883, 2.893, 5.5], [-8.682, 8.682, 7.63], [-8.682, 11.576, 7.63], [-5.788, 5.788, 7.63], [-5.788, 8.682, 7.63], [-5.788, 11.576, 7.63], [-2.894, 2.894, 7.63], [-2.894, 5.788, 7.63], [-2.894, 8.682, 7.63], [0.0, 0.0, 7.63], [0.0, 2.894, 7.63], [0.0, 5.788, 7.63], [-7.235, 10.129, 7.63], [-7.235, 13.023, 7.63], [-4.341, 7.235, 7.63], [-4.341, 10.129, 7.63], [-7.235, 7.235, 7.63], [-1.447, 4.341, 7.63], [-1.447, 7.235, 7.63], [-4.341, 4.341, 7.63], [-10.129, 10.129, 7.63], [1.447, 4.341, 7.63], [-1.447, 1.447, 7.63], [-7.171, 10.139, 9.89], [-7.277, 13.082, 9.883], [-4.424, 7.232, 9.918], [-4.394, 10.166, 9.894], [-7.16, 7.203, 9.898], [-1.489, 4.359, 9.889], [-1.44, 7.284, 9.886], [-4.294, 4.288, 9.89], [-10.139, 10.096, 9.89], [1.478, 4.366, 9.892], [-1.423, 1.409, 9.922], [-8.682, 11.562, 9.715], [-0.008, 0.019, 9.702], [-5.784, 8.684, 9.708], [-5.796, 11.628, 9.717], [-8.651, 8.681, 9.711], [-2.91, 5.821, 9.715], [-2.925, 8.682, 9.72], [-5.769, 5.741, 9.712], [0.005, 2.907, 9.718], [-0.011, 5.787, 9.713], [-2.856, 2.865, 9.712], [-8.74, 8.722, 11.686], [-8.736, 11.569, 11.699], [-5.871, 5.73, 11.715], [-5.827, 8.763, 11.71], [-5.762, 11.524, 11.709], [-2.974, 2.94, 11.711], [-2.827, 5.71, 11.697], [-2.812, 8.718, 11.696], [-11.516, 8.63, 11.706], [0.07, 2.967, 11.704], [-0.072, 5.729, 11.693], [-7.27, 10.145, 11.891], [-7.218, 12.998, 11.878], [-4.347, 7.226, 11.795], [-4.346, 10.093, 11.915], [-7.243, 7.243, 11.84], [-1.448, 4.286, 11.906], [-1.454, 7.222, 11.898], [-4.346, 4.379, 11.914], [-10.155, 10.138, 11.883], [1.461, 4.373, 11.897], [-1.452, 1.445, 11.81], [-5.243, 11.415, 14.59], [-7.153, 13.456, 14.436], [-8.995, 15.592, 14.499], [-10.771, 17.739, 14.545], [-12.679, 19.776, 14.508], [-14.488, 21.906, 14.508], [-4.714, 15.386, 14.464], [-6.632, 17.425, 14.583], [-11.313, 13.766, 14.576], [-13.161, 15.881, 14.428], [-15.058, 17.958, 14.546], [-5.56, 9.401, 16.588], [-7.386, 11.526, 16.576], [-9.208, 13.643, 16.582], [-11.08, 15.744, 16.57], [-12.924, 17.818, 16.56], [-14.74, 19.95, 16.598], [-5.016, 13.397, 16.552], [-6.87, 15.433, 16.54], [-8.71, 17.558, 16.602], [-10.541, 19.704, 16.565], [-12.379, 21.77, 16.548], [-5.282, 11.39, 18.653], [-7.123, 13.495, 18.653], [-8.965, 15.599, 18.653], [-10.807, 17.704, 18.653], [-12.648, 19.809, 18.653], [-14.49, 21.914, 18.653], [-4.756, 15.336, 18.653], [-6.597, 17.441, 18.653], [-11.333, 13.758, 18.653], [-13.174, 15.862, 18.653], [-15.016, 17.967, 18.653], [-5.545, 9.417, 20.69], [-7.386, 11.521, 20.69], [-9.228, 13.626, 20.69], [-11.07, 15.731, 20.69], [-12.911, 17.836, 20.69], [-14.753, 19.94, 20.69], [-5.019, 13.363, 20.69], [-6.86, 15.468, 20.69], [-8.702, 17.572, 20.69], [-10.544, 19.677, 20.69], [-12.385, 21.782, 20.69]]}, "structure_relaxed_by_DFT": {"cell_angstrom": [[2.894, 5.788, 0.0], [-11.576, 8.682, 0.0], [0.0, 0.0, 26.19]], "elements": ["V", "V", "V", "V", "V", "V", "V", "V", "V", "V", "V", "N", "N", "N", "N", "N", "N", "N", "N", "N", "N", "N", "V", "V", "V", "V", "V", "V", "V", "V", "V", "V", "V", "N", "N", "N", "N", "N", "N", "N", "N", "N", "N", "N", "V", "V", "V", "V", "V", "V", "V", "V", "V", "V", "V", "N", "N", "N", "N", "N", "N", "N", "N", "N", "N", "N", "V", "V", "V", "V", "V", "V", "V", "V", "V", "V", "V", "N", "N", "N", "N", "N", "N", "N", "N", "N", "N", "N", "Ag", "Ag", "Ag", "Ag", "Ag", "Ag", "Ag", "Ag", "Ag", "Ag", "Ag", "Ag", "Ag", "Ag", "Ag", "Ag", "Ag", "Ag", "Ag", "Ag", "Ag", "Ag", "Ag", "Ag", "Ag", "Ag", "Ag", "Ag", "Ag", "Ag", "Ag", "Ag", "Ag", "Ag", "Ag", "Ag", "Ag", "Ag", "Ag", "Ag", "Ag", "Ag", "Ag", "Ag"], "positions_angstrom": [[-7.221, 10.127, 5.735], [-7.221, 13.021, 5.735], [-4.327, 7.233, 5.735], [-4.327, 10.127, 5.735], [-7.221, 7.233, 5.735], [-1.433, 4.339, 5.735], [-1.433, 7.233, 5.735], [-4.327, 4.339, 5.735], [-10.115, 10.127, 5.735], [1.461, 4.339, 5.735], [-1.433, 1.445, 5.735], [-8.671, 11.575, 5.5], [-11.565, 8.681, 5.5], [-5.777, 8.681, 5.5], [-5.777, 11.575, 5.5], [-8.671, 8.681, 5.5], [-2.883, 5.787, 5.5], [-2.883, 8.681, 5.5], [-5.777, 5.787, 5.5], [0.011, 2.893, 5.5], [0.011, 5.787, 5.5], [-2.883, 2.893, 5.5], [-8.682, 8.682, 7.63], [-8.682, 11.576, 7.63], [-5.788, 5.788, 7.63], [-5.788, 8.682, 7.63], [-5.788, 11.576, 7.63], [-2.894, 2.894, 7.63], [-2.894, 5.788, 7.63], [-2.894, 8.682, 7.63], [0.0, 0.0, 7.63], [0.0, 2.894, 7.63], [0.0, 5.788, 7.63], [-7.235, 10.129, 7.63], [-7.235, 13.023, 7.63], [-4.341, 7.235, 7.63], [-4.341, 10.129, 7.63], [-7.235, 7.235, 7.63], [-1.447, 4.341, 7.63], [-1.447, 7.235, 7.63], [-4.341, 4.341, 7.63], [-10.129, 10.129, 7.63], [1.447, 4.341, 7.63], [-1.447, 1.447, 7.63], [-7.239, 10.126, 9.836], [-7.301, 13.045, 9.801], [-4.433, 7.243, 9.781], [-4.344, 10.154, 9.848], [-7.139, 7.206, 9.781], [-1.469, 4.36, 9.832], [-1.392, 7.24, 9.792], [-4.305, 4.308, 9.849], [-10.1, 10.123, 9.808], [1.52, 4.322, 9.804], [-1.5, 1.456, 9.797], [-8.665, 11.549, 9.708], [-0.013, 0.049, 9.701], [-5.789, 8.726, 9.71], [-5.792, 11.6, 9.714], [-8.665, 8.65, 9.714], [-2.903, 5.821, 9.713], [-2.9, 8.673, 9.712], [-5.76, 5.728, 9.715], [0.006, 2.901, 9.724], [0.012, 5.745, 9.707], [-2.879, 2.908, 9.703], [-8.769, 8.736, 11.658], [-8.666, 11.534, 11.675], [-5.866, 5.711, 11.686], [-5.745, 8.79, 11.679], [-5.752, 11.534, 11.661], [-2.931, 2.914, 11.672], [-2.775, 5.737, 11.658], [-2.844, 8.72, 11.658], [-11.535, 8.643, 11.657], [0.07, 2.925, 11.678], [-0.098, 5.8, 11.66], [-7.245, 10.115, 11.908], [-7.212, 12.987, 11.854], [-4.342, 7.234, 11.715], [-4.325, 10.106, 11.941], [-7.224, 7.254, 11.752], [-1.425, 4.283, 11.89], [-1.46, 7.263, 11.876], [-4.316, 4.388, 11.905], [-10.151, 10.146, 11.846], [1.467, 4.371, 11.824], [-1.464, 1.437, 11.773], [-5.273, 11.415, 14.438], [-7.156, 13.472, 14.263], [-9.008, 15.606, 14.312], [-10.782, 17.744, 14.375], [-12.712, 19.764, 14.296], [-14.522, 21.893, 14.292], [-4.737, 15.376, 14.29], [-6.648, 17.427, 14.387], [-11.329, 13.76, 14.39], [-13.191, 15.87, 14.27], [-15.087, 17.956, 14.384], [-5.586, 9.389, 16.366], [-7.41, 11.527, 16.354], [-9.222, 13.646, 16.354], [-11.095, 15.74, 16.353], [-12.94, 17.821, 16.339], [-14.75, 19.957, 16.373], [-5.032, 13.399, 16.347], [-6.884, 15.44, 16.327], [-8.722, 17.563, 16.382], [-10.564, 19.703, 16.348], [-12.404, 21.762, 16.329], [-5.298, 11.392, 18.387], [-7.14, 13.496, 18.387], [-8.982, 15.601, 18.387], [-10.823, 17.706, 18.387], [-12.665, 19.81, 18.387], [-14.506, 21.915, 18.387], [-4.772, 15.338, 18.387], [-6.614, 17.443, 18.387], [-11.349, 13.759, 18.387], [-13.191, 15.864, 18.387], [-15.033, 17.969, 18.387], [-5.561, 9.418, 20.424], [-7.403, 11.523, 20.424], [-9.245, 13.628, 20.424], [-11.086, 15.732, 20.424], [-12.928, 17.837, 20.424], [-14.77, 19.942, 20.424], [-5.035, 13.365, 20.424], [-6.877, 15.469, 20.424], [-8.718, 17.574, 20.424], [-10.56, 19.679, 20.424], [-12.402, 21.784, 20.424]]}, "run_times": ["search of a film's placings with PET-MAD (132 atoms): 155 s on 16 vCPUs (AMD EPYC).", "r²SCAN+rVV10 relaxation of a slab, 5 runs (44 to 132 atoms): 75 to 930 s each on 16 vCPUs (AMD EPYC, Intel Xeon)."]}